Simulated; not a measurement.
{"material": "amorphous Y₀.₇Zr₀.₃O₁.₆₅ on Si", "family": "amorphous insulators on silicon, germanium and other cubic channels", "design": {"channel": "Si", "host": "Y", "guest": "Zr", "share": 0.3, "nitrogen": 0}, "what": "one periodic stack of amorphous Y₀.₇Zr₀.₃O₁.₆₅ and Si(001), with two interfaces", "formula": "Y28Zr12O82Si88", "method": "A stack is periodic, with two abrupt interfaces on Si(001), and has no native oxide, interlayer, hydrogen or fixed charge. The insulator has just enough extra anions to take the electrons of the faces' cut bonds. The insulator was melted and quenched between the faces by the learned potential PET-MAD, with every mass set to 25 u, under restraints that keep the channel whole, its back bonds free of anions, the anions apart and the film unpolarised. Then r²SCAN relaxed it for up to about eight steps at one k-point, with the channel's inner planes held, and lined up the two sides by the potentials at their atoms. The insulator's edges are medians over 6 cells of the glass alone, which PET-MAD quenched and r²SCAN relaxed. They are from PBE0 with 1/ε∞ of exact exchange, in one snapshot of PET-MAD's zero-point and 300 K vibrations. The channel's edges are HSE06's at r²SCAN's lattice, with the valence edge raised as spin–orbit coupling raises r²SCAN's. The code is our DFT code, but for the channel's lattice and spin–orbit shift and the glass's ε∞, which are VASP's.", "check_against_measurements": {"summary": "This method failed its check, against internal photoemission from one group on 12 channels and photoemission from seven groups on silicon. Between channels, a change in the insulator's conduction edge over the channel's valence edge was 0.68 eV off (root mean square), where 0.5 was allowed and predicting no change gives 0.70. A change of insulator was 0.69 eV off for electrons, against 0.64, and 0.87 for holes, against 0.92. Without silica, both were about twice as far off as predicting no change. Against internal photoemission, the conduction edges of insulators other than silica lay 0.5 eV too low on silicon, on average, and 0.5 eV too high on germanium. Barriers for holes were 0.7 eV too high on average, and Al₂O₃'s and HfO₂'s on silicon 0.9 to 2.3 eV too high. Nine of the alloy channels weren't compared, SiGe among them. The channel's gap, which the barrier for electrons subtracts, is unchecked, as are the density, the permittivity and the bonds.", "properties": {}}, "caveats": ["The potential feels no long-range field, and it sets where the ions near the interface end up, and so the interface's dipole. Melting eight pairs again in r²SCAN moved their mean barriers by up to 0.7 eV, and the standard errors leave that out.", "A stack has a gap if r²SCAN gives it over 0.3 eV at its one k-point. The others are averaged in, and the mean is unsound if they are the majority.", "By our own rule, a cell is partly crystallised if its cations' strongest Bragg peak is over half a perfect crystal's. Glassy ones have 0.15 to 0.4 of it, and some lie between.", "The hybrid's gaps of these glasses can miss those of real films by about 2 eV either way. Silica's is 9.9 eV against a measured 8.9 (Afanas'ev and Stesmans, 2000)."], "against_photoemission": "This very pair wasn't compared. In the check's Y₂O₃ on Si, the insulator's conduction edge over the channel's valence edge is 0.13 eV below the median of 2 series of measurements (whose values span 0.4 eV), and the barrier for holes is 0.14 eV below the median of 2 series of measurements (whose values span 0.8 eV). This design may miss by another amount.", "this_stack": {"electron_barrier_ev": 1.906, "hole_barrier_ev": 3.01, "r2scan_gap_at_one_k_point_ev": 1.119}, "mean_of_all_stacks": {"electron_barrier_ev": 1.788, "hole_barrier_ev": 3.127, "percent_with_a_gap": 100.0}, "partly_crystallised": false, "strongest_bragg_peak_of_the_cations": 0.28, "mean_atom_of_the_channel_faces": {"bonds_to_insulator_anions": 2.0, "bonds_to_insulator_cations": 0.0, "bonds_along_the_face": 0.0, "share_with_under_four_bonds": 0.0}, "largest_force_left_ev_angstrom": 0.167, "quench_ps": 13.8, "structure_from_learned_potential": {"lattice_angstrom": [[10.88, 0.0, 0.0], [0.0, 10.88, 0.0], [0.0, 0.0, 30.657]], "sites_fractional": [["Si", 0.0242, 0.0357, 0.4411], ["Si", 0.2334, 0.2346, 0.45], ["Si", 0.9798, 0.4913, 0.448], ["Si", 0.2783, 0.7689, 0.445], ["Si", 0.4828, 0.9813, 0.4487], ["Si", 0.7752, 0.2829, 0.4423], ["Si", 0.5167, 0.5302, 0.4426], ["Si", 0.7273, 0.7304, 0.444], ["Si", 0.1287, 0.382, 0.4045], ["Si", 0.376, 0.1268, 0.4043], ["Si", 0.1298, 0.8793, 0.4025], ["Si", 0.3766, 0.6311, 0.3971], ["Si", 0.6266, 0.3837, 0.4001], ["Si", 0.879, 0.1375, 0.3978], ["Si", 0.6283, 0.8827, 0.4018], ["Si", 0.8736, 0.6258, 0.4006], ["Si", 0.0078, 0.2588, 0.3551], ["Si", 0.2536, 0.0028, 0.3564], ["Si", 0.002, 0.753, 0.3573], ["Si", 0.2502, 0.5006, 0.3561], ["Si", 0.5004, 0.2513, 0.3576], ["Si", 0.7534, 0.0043, 0.3561], ["Si", 0.5052, 0.7566, 0.3548], ["Si", 0.7513, 0.5034, 0.3543], ["Si", 0.125, 0.125, 0.3105], ["Si", 0.375, 0.375, 0.3105], ["Si", 0.125, 0.625, 0.3105], ["Si", 0.375, 0.875, 0.3105], ["Si", 0.625, 0.125, 0.3105], ["Si", 0.875, 0.375, 0.3105], ["Si", 0.625, 0.625, 0.3105], ["Si", 0.875, 0.875, 0.3105], ["Si", 0.0, 0.0, 0.2662], ["Si", 0.25, 0.25, 0.2662], ["Si", 0.0, 0.5, 0.2662], ["Si", 0.25, 0.75, 0.2662], ["Si", 0.5, 0.0, 0.2662], ["Si", 0.75, 0.25, 0.2662], ["Si", 0.5, 0.5, 0.2662], ["Si", 0.75, 0.75, 0.2662], ["Si", 0.125, 0.375, 0.2218], ["Si", 0.375, 0.125, 0.2218], ["Si", 0.125, 0.875, 0.2218], ["Si", 0.375, 0.625, 0.2218], ["Si", 0.625, 0.375, 0.2218], ["Si", 0.875, 0.125, 0.2218], ["Si", 0.625, 0.875, 0.2218], ["Si", 0.875, 0.625, 0.2218], ["Si", 0.0, 0.25, 0.1774], ["Si", 0.25, 0.0, 0.1774], ["Si", 0.0, 0.75, 0.1774], ["Si", 0.25, 0.5, 0.1774], ["Si", 0.5, 0.25, 0.1774], ["Si", 0.75, 0.0, 0.1774], ["Si", 0.5, 0.75, 0.1774], ["Si", 0.75, 0.5, 0.1774], ["Si", 0.125, 0.125, 0.1331], ["Si", 0.375, 0.375, 0.1331], ["Si", 0.125, 0.625, 0.1331], ["Si", 0.375, 0.875, 0.1331], ["Si", 0.625, 0.125, 0.1331], ["Si", 0.875, 0.375, 0.1331], ["Si", 0.625, 0.625, 0.1331], ["Si", 0.875, 0.875, 0.1331], ["Si", 0.9984, 0.0011, 0.0866], ["Si", 0.2528, 0.2438, 0.0884], ["Si", 0.0003, 0.5002, 0.0889], ["Si", 0.2453, 0.7479, 0.0893], ["Si", 0.5031, 0.0014, 0.0888], ["Si", 0.7498, 0.2474, 0.0878], ["Si", 0.5005, 0.5017, 0.0893], ["Si", 0.7487, 0.7482, 0.0896], ["Si", 0.1189, 0.365, 0.0464], ["Si", 0.3828, 0.1234, 0.0423], ["Si", 0.1219, 0.8684, 0.0435], ["Si", 0.3665, 0.619, 0.046], ["Si", 0.6281, 0.3799, 0.0451], ["Si", 0.865, 0.1182, 0.0403], ["Si", 0.6258, 0.8722, 0.0456], ["Si", 0.8721, 0.6247, 0.0451], ["Si", 0.9744, 0.2654, 0.0001], ["Si", 0.2734, 0.9712, 0.0033], ["Si", 0.9732, 0.7623, 0.9996], ["Si", 0.2639, 0.467, 0.004], ["Si", 0.4937, 0.2733, 0.9996], ["Si", 0.7603, 0.9681, 0.9951], ["Si", 0.4759, 0.7649, 0.0066], ["Si", 0.7689, 0.486, 0.9993], ["O", 0.6135, 0.6392, 0.4594], ["O", 0.9961, 0.103, 0.7682], ["O", 0.0637, 0.6003, 0.7239], ["O", 0.2134, 0.477, 0.5596], ["O", 0.21, 0.0196, 0.96], ["O", 0.8468, 0.5344, 0.663], ["Y", 0.0417, 0.9476, 0.6242], ["O", 0.5342, 0.8151, 0.7772], ["O", 0.2089, 0.2269, 0.696], ["O", 0.6925, 0.0081, 0.9501], ["Y", 0.963, 0.2852, 0.8169], ["O", 0.7667, 0.7757, 0.6413], ["Y", 0.9991, 0.6537, 0.7949], ["O", 0.5632, 0.4103, 0.7623], ["O", 0.1991, 0.6724, 0.8097], ["Y", 0.3399, 0.3749, 0.9098], ["Y", 0.4552, 0.5697, 0.7235], ["O", 0.4432, 0.1432, 0.6838], ["Y", 0.0301, 0.4859, 0.9152], ["Y", 0.5699, 0.2693, 0.6397], ["Y", 0.6721, 0.5854, 0.6266], ["O", 0.5224, 0.0252, 0.4969], ["O", 0.9797, 0.6234, 0.8702], ["O", 0.2523, 0.7081, 0.4928], ["O", 0.0322, 0.9238, 0.8967], ["O", 0.8908, 0.0216, 0.6633], ["O", 0.1305, 0.1261, 0.6026], ["O", 0.9446, 0.2958, 0.572], ["O", 0.6985, 0.005, 0.7239], ["Y", 0.4914, 0.9666, 0.7311], ["O", 0.6436, 0.077, 0.6216], ["O", 0.4381, 0.41, 0.6756], ["O", 0.123, 0.1348, 0.4618], ["O", 0.737, 0.7834, 0.9032], ["O", 0.0465, 0.8441, 0.7577], ["O", 0.79, 0.2614, 0.7795], ["Zr", 0.5996, 0.6487, 0.907], ["Y", 0.307, 0.5094, 0.6248], ["Y", 0.6482, 0.1473, 0.8124], ["O", 0.282, 0.4489, 0.7457], ["O", 0.2228, 0.9653, 0.6665], ["O", 0.8975, 0.3615, 0.8826], ["Y", 0.169, 0.06, 0.7358], ["O", 0.1144, 0.4381, 0.649], ["Zr", 0.8631, 0.8954, 0.5267], ["O", 0.5373, 0.7034, 0.9646], ["O", 0.0675, 0.4431, 0.7911], ["O", 0.3366, 0.6706, 0.6764], ["Y", 0.9023, 0.3633, 0.6384], ["Y", 0.7615, 0.2366, 0.5514], ["O", 0.7225, 0.5235, 0.9496], ["Y", 0.8972, 0.703, 0.6924], ["Zr", 0.9224, 0.778, 0.8975], ["Y", 0.4272, 0.36, 0.5397], ["O", 0.996, 0.829, 0.5644], ["O", 0.9578, 0.9847, 0.4847], ["Y", 0.749, 0.4417, 0.7294], ["O", 0.1855, 0.4485, 0.873], ["Y", 0.7213, 0.3392, 0.9143], ["O", 0.7165, 0.3899, 0.6031], ["O", 0.3282, 0.295, 0.6014], ["Y", 0.4349, 0.6808, 0.5346], ["Zr", 0.1107, 0.0953, 0.912], ["O", 0.8997, 0.8106, 0.8304], ["Y", 0.1224, 0.6519, 0.5423], ["Zr", 0.609, 0.9471, 0.8925], ["Zr", 0.5488, 0.0221, 0.5621], ["Zr", 0.2855, 0.1436, 0.639], ["Y", 0.0318, 0.9591, 0.8198], ["O", 0.2618, 0.192, 0.8926], ["O", 0.4555, 0.4996, 0.4899], ["O", 0.0522, 0.7806, 0.6597], ["O", 0.3744, 0.3672, 0.9886], ["O", 0.6389, 0.3093, 0.8532], ["O", 0.5051, 0.7961, 0.8763], ["O", 0.2446, 0.1909, 0.7822], ["O", 0.5027, 0.0791, 0.8676], ["O", 0.7125, 0.2322, 0.4857], ["O", 0.2761, 0.2743, 0.4994], ["Y", 0.3933, 0.277, 0.735], ["O", 0.4188, 0.5879, 0.803], ["O", 0.0309, 0.2178, 0.9541], ["O", 0.6631, 0.5963, 0.8438], ["O", 0.3912, 0.0294, 0.5983], ["O", 0.5602, 0.2594, 0.953], ["O", 0.4993, 0.4948, 0.8966], ["O", 0.7097, 0.9711, 0.8404], ["O", 0.6289, 0.5768, 0.6934], ["O", 0.535, 0.8727, 0.6708], ["O", 0.3792, 0.8704, 0.99], ["O", 0.382, 0.3519, 0.8342], ["Zr", 0.1123, 0.4208, 0.7134], ["O", 0.7526, 0.0215, 0.5509], ["Y", 0.3802, 0.8404, 0.6275], ["O", 0.0218, 0.5552, 0.4926], ["Y", 0.361, 0.7977, 0.8151], ["O", 0.881, 0.3808, 0.46], ["O", 0.8741, 0.3769, 0.9831], ["O", 0.7306, 0.2843, 0.6835], ["O", 0.9991, 0.686, 0.9545], ["O", 0.5548, 0.2212, 0.5628], ["Y", 0.183, 0.7674, 0.7117], ["Y", 0.1374, 0.2894, 0.5581], ["Y", 0.8488, 0.1466, 0.7211], ["O", 0.3892, 0.8648, 0.4599], ["O", 0.0211, 0.1355, 0.8566], ["O", 0.4868, 0.5346, 0.583], ["O", 0.8161, 0.6408, 0.7599], ["O", 0.4771, 0.1276, 0.7798], ["O", 0.5244, 0.832, 0.5714], ["Y", 0.7078, 0.7651, 0.8063], ["O", 0.2889, 0.7069, 0.5837], ["O", 0.9525, 0.3316, 0.7121], ["Zr", 0.2456, 0.4901, 0.8119], ["O", 0.2457, 0.9727, 0.8379], ["Zr", 0.7073, 0.9443, 0.6592], ["Zr", 0.5432, 0.4563, 0.8268], ["Zr", 0.3385, 0.1321, 0.8344], ["O", 0.2076, 0.4915, 0.9562], ["O", 0.3047, 0.9015, 0.7516], ["O", 0.7782, 0.7709, 0.492], ["O", 0.8742, 0.8705, 0.9826]]}, "structure_after_r2scan": {"lattice_angstrom": [[10.88, 0.0, 0.0], [0.0, 10.88, 0.0], [0.0, 0.0, 30.657]], "sites_fractional": [["Si", 0.0212, 0.032, 0.4392], ["Si", 0.2315, 0.2314, 0.4478], ["Si", 0.9789, 0.4899, 0.4456], ["Si", 0.2768, 0.7662, 0.4434], ["Si", 0.4814, 0.9793, 0.4467], ["Si", 0.7728, 0.2828, 0.4409], ["Si", 0.5149, 0.5267, 0.4406], ["Si", 0.725, 0.7269, 0.4414], ["Si", 0.1284, 0.3809, 0.4037], ["Si", 0.3755, 0.1256, 0.4033], ["Si", 0.1272, 0.8761, 0.4018], ["Si", 0.3744, 0.6286, 0.3962], ["Si", 0.6249, 0.3816, 0.3987], ["Si", 0.8758, 0.1353, 0.3974], ["Si", 0.6272, 0.8815, 0.4009], ["Si", 0.8725, 0.6242, 0.399], ["Si", 0.0064, 0.2572, 0.3549], ["Si", 0.2522, 0.0011, 0.3559], ["Si", 0.0007, 0.7516, 0.3562], ["Si", 0.2489, 0.4989, 0.3552], ["Si", 0.4994, 0.2498, 0.3565], ["Si", 0.7523, 0.003, 0.3553], ["Si", 0.504, 0.7551, 0.3544], ["Si", 0.75, 0.5018, 0.3534], ["Si", 0.125, 0.125, 0.3105], ["Si", 0.375, 0.375, 0.3105], ["Si", 0.125, 0.625, 0.3105], ["Si", 0.375, 0.875, 0.3105], ["Si", 0.625, 0.125, 0.3105], ["Si", 0.875, 0.375, 0.3105], ["Si", 0.625, 0.625, 0.3105], ["Si", 0.875, 0.875, 0.3105], ["Si", 0.0, 0.0, 0.2662], ["Si", 0.25, 0.25, 0.2662], ["Si", 0.0, 0.5, 0.2662], ["Si", 0.25, 0.75, 0.2662], ["Si", 0.5, 0.0, 0.2662], ["Si", 0.75, 0.25, 0.2662], ["Si", 0.5, 0.5, 0.2662], ["Si", 0.75, 0.75, 0.2662], ["Si", 0.125, 0.375, 0.2218], ["Si", 0.375, 0.125, 0.2218], ["Si", 0.125, 0.875, 0.2218], ["Si", 0.375, 0.625, 0.2218], ["Si", 0.625, 0.375, 0.2218], ["Si", 0.875, 0.125, 0.2218], ["Si", 0.625, 0.875, 0.2218], ["Si", 0.875, 0.625, 0.2218], ["Si", 0.0, 0.25, 0.1774], ["Si", 0.25, 0.0, 0.1774], ["Si", 0.0, 0.75, 0.1774], ["Si", 0.25, 0.5, 0.1774], ["Si", 0.5, 0.25, 0.1774], ["Si", 0.75, 0.0, 0.1774], ["Si", 0.5, 0.75, 0.1774], ["Si", 0.75, 0.5, 0.1774], ["Si", 0.125, 0.125, 0.1331], ["Si", 0.375, 0.375, 0.1331], ["Si", 0.125, 0.625, 0.1331], ["Si", 0.375, 0.875, 0.1331], ["Si", 0.625, 0.125, 0.1331], ["Si", 0.875, 0.375, 0.1331], ["Si", 0.625, 0.625, 0.1331], ["Si", 0.875, 0.875, 0.1331], ["Si", 0.9994, 0.9995, 0.0864], ["Si", 0.2531, 0.2442, 0.0882], ["Si", 0.0006, 0.4998, 0.089], ["Si", 0.2474, 0.7459, 0.089], ["Si", 0.5038, 0.0007, 0.0884], ["Si", 0.7513, 0.246, 0.0872], ["Si", 0.5013, 0.5008, 0.0885], ["Si", 0.7483, 0.7488, 0.0893], ["Si", 0.1209, 0.368, 0.0459], ["Si", 0.3819, 0.1224, 0.042], ["Si", 0.1226, 0.866, 0.0432], ["Si", 0.369, 0.6188, 0.0442], ["Si", 0.629, 0.3774, 0.044], ["Si", 0.8681, 0.1177, 0.0388], ["Si", 0.6264, 0.8719, 0.0442], ["Si", 0.8722, 0.6242, 0.0451], ["Si", 0.9785, 0.2682, 0.9995], ["Si", 0.2733, 0.9696, 0.0032], ["Si", 0.9747, 0.7587, 0.999], ["Si", 0.2649, 0.4673, 0.0021], ["Si", 0.4926, 0.2705, 0.9989], ["Si", 0.7636, 0.9653, 0.9937], ["Si", 0.4767, 0.7663, 0.0043], ["Si", 0.7714, 0.4844, 0.999], ["O", 0.6112, 0.6361, 0.4568], ["O", 0.0023, 0.0924, 0.7664], ["O", 0.0652, 0.5886, 0.722], ["O", 0.213, 0.4682, 0.5581], ["O", 0.2055, 0.0177, 0.9604], ["O", 0.848, 0.52, 0.6597], ["Y", 0.0437, 0.9348, 0.6225], ["O", 0.5433, 0.8019, 0.7756], ["O", 0.2094, 0.2115, 0.695], ["O", 0.6992, 0.0024, 0.9475], ["Y", 0.9612, 0.2807, 0.8173], ["O", 0.769, 0.7609, 0.6383], ["Y", 0.0055, 0.6461, 0.7939], ["O", 0.5661, 0.3958, 0.7609], ["O", 0.2055, 0.657, 0.8077], ["Y", 0.3423, 0.364, 0.9096], ["Y", 0.458, 0.5552, 0.7221], ["O", 0.444, 0.1281, 0.6822], ["Y", 0.0316, 0.4761, 0.9146], ["Y", 0.5711, 0.2536, 0.6385], ["Y", 0.672, 0.5699, 0.625], ["O", 0.5215, 0.0213, 0.4951], ["O", 0.9867, 0.6167, 0.8695], ["O", 0.2538, 0.7041, 0.4914], ["O", 0.0335, 0.9216, 0.8957], ["O", 0.8926, 0.0131, 0.6596], ["O", 0.1315, 0.1136, 0.6009], ["O", 0.9462, 0.2849, 0.5701], ["O", 0.7067, 0.9883, 0.7212], ["Y", 0.501, 0.9519, 0.7294], ["O", 0.6426, 0.0621, 0.6199], ["O", 0.4411, 0.3952, 0.6736], ["O", 0.1203, 0.1323, 0.4585], ["O", 0.7417, 0.7728, 0.8998], ["O", 0.0613, 0.838, 0.7579], ["O", 0.7927, 0.2487, 0.7777], ["Zr", 0.6034, 0.6395, 0.906], ["Y", 0.3076, 0.4961, 0.6236], ["Y", 0.6507, 0.1357, 0.8113], ["O", 0.2849, 0.4358, 0.7439], ["O", 0.224, 0.9512, 0.6645], ["O", 0.8924, 0.3564, 0.8817], ["Y", 0.1789, 0.0418, 0.737], ["O", 0.117, 0.4235, 0.6482], ["Zr", 0.8642, 0.8871, 0.525], ["O", 0.5362, 0.7087, 0.9608], ["O", 0.0697, 0.4319, 0.7887], ["O", 0.3401, 0.6551, 0.674], ["Y", 0.903, 0.3467, 0.6372], ["Y", 0.7622, 0.2267, 0.5498], ["O", 0.7234, 0.5229, 0.9493], ["Y", 0.897, 0.6862, 0.6904], ["Zr", 0.928, 0.7715, 0.8971], ["Y", 0.4295, 0.3492, 0.5379], ["O", 0.9985, 0.8193, 0.5619], ["O", 0.9566, 0.9812, 0.4834], ["Y", 0.752, 0.426, 0.7282], ["O", 0.1843, 0.4314, 0.871], ["Y", 0.713, 0.3381, 0.9134], ["O", 0.7176, 0.3749, 0.6015], ["O", 0.3275, 0.2823, 0.5993], ["Y", 0.4338, 0.6694, 0.5335], ["Zr", 0.1096, 0.0951, 0.9126], ["O", 0.9062, 0.8015, 0.8292], ["Y", 0.1233, 0.6446, 0.541], ["Zr", 0.6131, 0.936, 0.8912], ["Zr", 0.5483, 0.0116, 0.5606], ["Zr", 0.2842, 0.1306, 0.6381], ["Y", 0.0342, 0.9534, 0.8195], ["O", 0.2659, 0.1792, 0.892], ["O", 0.4566, 0.4911, 0.4879], ["O", 0.0508, 0.768, 0.6583], ["O", 0.3739, 0.3648, 0.9878], ["O", 0.6421, 0.2971, 0.8515], ["O", 0.5129, 0.7849, 0.8717], ["O", 0.2517, 0.1831, 0.7806], ["O", 0.5056, 0.0654, 0.865], ["O", 0.7072, 0.2371, 0.4845], ["O", 0.2751, 0.268, 0.4974], ["Y", 0.3969, 0.2634, 0.7331], ["O", 0.4233, 0.5739, 0.8007], ["O", 0.0378, 0.2281, 0.9525], ["O", 0.6677, 0.5815, 0.8429], ["O", 0.3908, 0.0175, 0.5967], ["O", 0.5515, 0.2539, 0.9509], ["O", 0.5085, 0.481, 0.8958], ["O", 0.7169, 0.963, 0.8397], ["O", 0.632, 0.5604, 0.6918], ["O", 0.5399, 0.8586, 0.6685], ["O", 0.3794, 0.8715, 0.9876], ["O", 0.3855, 0.3402, 0.8339], ["Zr", 0.1136, 0.4066, 0.7127], ["O", 0.7524, 0.0125, 0.5485], ["Y", 0.3831, 0.8291, 0.6264], ["O", 0.0206, 0.5552, 0.4901], ["Y", 0.3672, 0.7849, 0.8121], ["O", 0.8805, 0.3792, 0.4572], ["O", 0.8778, 0.3787, 0.9823], ["O", 0.7334, 0.2692, 0.6817], ["O", 0.0015, 0.6817, 0.9539], ["O", 0.5554, 0.2101, 0.5619], ["Y", 0.1855, 0.753, 0.7092], ["Y", 0.1397, 0.2794, 0.5575], ["Y", 0.8549, 0.1322, 0.7197], ["O", 0.3857, 0.8647, 0.4564], ["O", 0.0291, 0.1328, 0.855], ["O", 0.4866, 0.5215, 0.581], ["O", 0.8206, 0.6295, 0.7589], ["O", 0.4812, 0.1137, 0.7775], ["O", 0.5243, 0.8208, 0.5688], ["Y", 0.7127, 0.7528, 0.8075], ["O", 0.2895, 0.6972, 0.5823], ["O", 0.9517, 0.321, 0.7105], ["Zr", 0.2484, 0.4751, 0.8105], ["O", 0.2499, 0.9633, 0.8305], ["Zr", 0.7123, 0.9302, 0.6566], ["Zr", 0.5463, 0.4443, 0.8256], ["Zr", 0.3423, 0.1227, 0.8333], ["O", 0.2121, 0.4888, 0.9533], ["O", 0.3167, 0.8801, 0.7469], ["O", 0.7797, 0.7659, 0.489], ["O", 0.8762, 0.8664, 0.9809]]}, "definitions": "The barrier for holes is the channel's valence edge less the insulator's, and that for electrons is the insulator's conduction edge less the channel's. By our own rule, the glass's valence edge passes over one filled level for every 20 anions, which in oxides usually puts it 0.2 to 0.7 eV under the highest, and with nitrogen can put it further. Its conduction edge passes over up to as many empty levels that are spread over fewer than ten atoms.", "run_times": ["r²SCAN and HSE06 on the channel's crystal in our DFT code (8 atoms): 26 s on 16 vCPUs (Intel Xeon).", "melt, quench and vibrations of the glass with PET-MAD, 6 runs (98 atoms): 1,967 to 2,085 s each on 4 vCPUs (AMD EPYC).", "r²SCAN relaxation of the glass in our DFT code, 6 runs (98 atoms): 103 to 769 s each on 16 vCPUs (AMD EPYC, Intel Xeon).", "levels of the glass in our DFT code, once with HSE06 and twice with dielectric-dependent PBE0, 6 runs (98 atoms): 238 to 758 s each on 16 vCPUs (AMD EPYC, Intel Xeon).", "melt and quench of the insulator on the channel with PET-MAD, 10 runs (210 atoms): 757 to 1,905 s each on 16 vCPUs (AMD EPYC, Intel Xeon).", "r²SCAN relaxation of the stack in our DFT code, 10 runs (210 atoms): 91 to 333 s each on 16 vCPUs (AMD EPYC, Intel Xeon)."]}